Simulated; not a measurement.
{"material": "amorphous SiO₂/largely crystalline HfO₂ with an oxide layer of 50% Dy and 50% Po", "family": "dipole layers between amorphous silica and largely crystalline hafnia", "design": {"dopant": "Dy", "codopant": "Po", "share": 50}, "added_cations_1e14_per_cm2": {"Dy": 3.63, "Po": 3.63}, "method": "Learned potentials made this structure. NEP89 quenched the two films, and PET-MAD relaxed them, and then, with every mass set to 25 u, melted the middle of the stack at 5000 K, held it at 3200 K for 4.5 ps, cooled it to 1400 K in 9 ps and then to 100 K, and relaxed it. r²SCAN in our DFT code at 500 eV (PAW, Γ point, dipole correction) then relaxed it for up to 12 steps, towards 0.12 eV/Å. Atoms tagged 0 stayed where the potentials put them, and those tagged 2 moved as one body. The undoped stacks' and crystalline oxides' values were calculated beforehand in our DFT code, with the same PAW files. A threshold shift is the vacuum step of a blank, which is the same stack with a layer of HfO₂, less this stack's. The learned potential is poor for open 4f shells, so it melted Y in place of Dy, and only the DFT relaxation tells the two apart. There Dy is trivalent, with its 4f electrons held in the core, so their levels are left out of the gap.", "check_against_measurements": "This method missed its check: for six elements, differences between mean shifts were 0.32 V off, where 0.25 was allowed and predicting no change gives 0.44. That supports a large change's direction, and not its size. The other quantities are unchecked. Measured with Dy alone, in other stacks: about −0.25 V from a 1 nm cap, of which an unknown share reached the interface (Van Elshocht et al., Journal of Vacuum Science and Technology B 27, 209, 2009). No measured shift was compared for Po.", "limits": "There is no silicon channel, gate metal or fixed charge, and the layer was put at the interface by hand. The potentials have no explicit long-range electrostatics. PET-MAD's energies favour large dipoles more than r²SCAN's do, so it probably exaggerates differences between layers. The slab's free faces can set its gap. The melt's height is fixed by an assumed volume for each oxide, which the added thickness mostly repeats.", "note": "This is one small glass. Its step scatters from glass to glass by 0.6 to 1.2 V, depending on the layer, so only the mean of many is a prediction. A state's shares are as our DFT code divides it among the atoms, and another division would give other shares.", "caution": "Some of these results are doubtful; see the notes after them.", "zero_of_the_shifts": "The blank only adds HfO₂ to HfO₂, which should shift nothing, yet its vacuum step lies 0.26 ± 0.05 V from that of the stack with no layer, for an unknown cause. So the zero of these shifts is unsure by about that much, and those from the blank were mostly more negative than the measured ones.", "threshold_shift_of_all_cells_V": {"mean": -0.681, "standard_error": 0.073, "cells": 126, "mean_from_the_stack_with_no_layer": -0.402}, "r2SCAN": {"vacuum_step_hafnia_less_silica_eV": -0.306, "slab_gap_eV": 3.012, "highest_filled_state_shares": {"O": 0.95, "Si": 0.0, "Hf": 0.04, "Dy": 0.0, "Po": 0.0}, "lowest_empty_state_shares": {"O": 0.47, "Si": 0.03, "Hf": 0.0, "Dy": 0.02, "Po": 0.48}, "threshold_shift_V": -1.122, "largest_force_left_eV_per_angstrom": 0.417, "dopants": {"Dy": {"effective_coordination_number": 5.67, "oxygen_bond_angstrom": 2.266, "share_of_its_oxygens_on_Si": 0.32, "share_of_its_oxygens_on_Hf": 0.63}, "Po": {"effective_coordination_number": 3.56, "oxygen_bond_angstrom": 2.062, "share_of_its_oxygens_on_Si": 0.38, "share_of_its_oxygens_on_Hf": 0.38}}, "Si_O_Si_bridges": 42, "oxygens_on_one_Si": 12, "O_O_bonds": 0}, "structure_from_the_learned_potentials": {"cell_angstrom": [10.5, 10.5, 29.0], "elements": "O Si Si Si O O O Si O O O Si Si O Si O Si Si Si O Si O O Si O O O Si Si O O O O O Si O O Si O O Si O O O O Si O O Si O O O O Si O Si O O O Si Si O O Si O O O O O O O O O O O O O O O Hf O O O Hf O O O Hf O O Hf O Hf O O O O Hf O O O Hf O O Hf O O Hf Hf Hf O O O Hf O Hf O O O O O Hf Hf Hf Hf O O O Hf Hf O O Hf O O O Hf Hf Hf O Hf O O O Dy O Po Po O O O Dy O O O O O Dy O Po Dy O O O O Po", "tags": "0011110000011011100100011010011000111010011111001101010011111000110111101221211111121212122121112112222112212112212122121212211112221222112122211111111111111111111111", "positions_angstrom": [[3.377, 3.662, 5.739], [4.443, 4.417, 6.723], [7.44, 6.927, 8.639], [4.944, 0.693, 12.284], [10.003, 8.374, 12.096], [5.229, 4.274, 12.81], [4.053, 10.207, 8.188], [3.452, 9.07, 7.185], [10.32, 10.194, 5.552], [0.429, 7.787, 6.836], [9.6, 4.135, 7.05], [4.134, 7.192, 10.871], [4.891, 9.996, 9.563], [0.727, 4.237, 5.095], [7.942, 1.634, 12.558], [4.357, 0.45, 10.764], [1.053, 4.157, 13.211], [1.226, 7.245, 8.184], [0.24, 4.218, 8.169], [6.502, 1.078, 12.039], [5.361, 7.169, 6.667], [0.87, 9.965, 8.007], [9.397, 2.346, 5.062], [8.588, 9.206, 12.428], [0.541, 1.413, 9.944], [4.699, 8.564, 6.281], [8.77, 2.346, 11.305], [9.644, 3.925, 5.464], [10.428, 0.563, 8.682], [2.815, 7.646, 11.762], [9.082, 0.045, 9.372], [4.219, 6.012, 6.6], [7.773, 5.666, 7.695], [6.551, 6.678, 5.675], [3.883, 3.464, 12.464], [5.842, 4.596, 10.324], [10.246, 3.865, 9.705], [0.819, 9.331, 6.507], [8.907, 0.26, 12.775], [2.749, 7.837, 8.022], [1.814, 3.294, 5.942], [8.207, 8.368, 8.44], [3.522, 3.552, 10.862], [7.918, 8.43, 13.646], [7.787, 2.42, 13.908], [10.221, 3.649, 16.15], [6.019, 4.172, 6.33], [0.948, 5.666, 8.28], [7.848, 9.54, 9.497], [6.437, 10.255, 9.179], [9.992, 1.498, 7.429], [7.74, 9.091, 11.058], [1.41, 1.772, 5.531], [4.31, 4.492, 9.778], [2.364, 9.515, 6.056], [7.235, 5.285, 6.185], [5.292, 6.675, 11.872], [2.672, 4.051, 13.368], [0.675, 7.692, 9.688], [10.29, 2.617, 10.801], [6.146, 5.239, 11.843], [4.112, 3.984, 8.248], [5.928, 7.349, 8.195], [10.37, 1.303, 5.848], [7.779, 6.482, 10.094], [1.739, 9.564, 13.32], [1.483, 3.366, 7.54], [7.625, 5.329, 12.397], [4.624, 8.515, 10.122], [0.658, 2.925, 12.141], [3.68, 5.996, 9.886], [8.346, 4.826, 5.069], [5.107, 3.955, 16.198], [3.5, 5.239, 22.121], [10.499, 10.488, 22.118], [8.747, 1.404, 20.338], [6.998, 7.766, 21.93], [5.308, 8.283, 15.541], [8.799, 7.982, 16.628], [3.42, 7.71, 19.823], [5.272, 7.071, 20.346], [1.863, 1.24, 20.302], [3.676, 9.301, 18.688], [10.5, 3.765, 23.506], [1.62, 9.017, 20.197], [8.748, 2.471, 23.878], [8.947, 3.776, 19.571], [1.749, 1.102, 22.4], [0.145, 0.938, 18.436], [5.248, 7.724, 23.886], [3.5, 3.764, 23.503], [0.614, 3.678, 17.506], [5.251, 1.101, 22.4], [10.347, 10.032, 15.869], [1.767, 6.471, 20.206], [5.194, 3.872, 19.734], [3.498, 2.512, 21.917], [7.282, 8.66, 15.528], [5.265, 1.324, 20.147], [1.753, 4.911, 23.937], [3.499, 10.486, 22.115], [8.749, 6.357, 22.418], [1.748, 2.471, 23.871], [7.228, 1.319, 18.147], [1.772, 5.265, 18.369], [8.75, 10.168, 23.934], [10.5, 5.241, 22.125], [7.119, 7.779, 19.733], [10.498, 9.021, 23.513], [1.856, 10.346, 18.746], [3.648, 6.285, 18.399], [5.249, 2.47, 23.872], [10.492, 2.516, 21.919], [8.57, 5.254, 18.277], [5.25, 4.91, 23.936], [10.477, 7.75, 19.796], [10.49, 7.768, 21.932], [8.747, 7.725, 23.892], [0.677, 8.687, 17.94], [6.998, 2.514, 21.918], [6.837, 6.313, 18.282], [8.749, 1.104, 22.403], [7.087, 2.563, 19.704], [5.252, 6.353, 22.414], [7.001, 3.763, 23.506], [8.907, 8.965, 19.671], [7.505, 0.001, 15.908], [8.964, 4.637, 16.362], [3.606, 2.517, 16.394], [3.499, 9.019, 23.51], [7.001, 5.239, 22.122], [1.75, 10.166, 23.931], [0.018, 2.472, 19.742], [5.248, 10.166, 23.932], [1.747, 7.725, 23.884], [8.751, 4.912, 23.938], [5.226, 4.927, 17.991], [3.471, 2.683, 19.782], [7.0, 9.019, 23.512], [3.282, 1.372, 18.142], [1.75, 6.354, 22.414], [7.0, 10.486, 22.118], [3.497, 7.764, 21.929], [8.673, 6.491, 20.258], [9.33, 6.188, 11.466], [6.718, 9.049, 18.273], [0.378, 0.975, 14.644], [0.567, 7.863, 16.041], [3.331, 3.844, 17.956], [0.498, 5.511, 12.635], [9.619, 2.112, 16.0], [7.077, 2.389, 16.0], [10.388, 6.172, 18.467], [5.102, 1.31, 16.196], [0.483, 3.821, 14.704], [1.633, 6.175, 16.527], [4.792, 9.91, 13.258], [8.833, 10.227, 17.833], [4.091, 1.918, 12.91], [3.683, 8.451, 14.303], [5.311, 0.127, 18.054], [7.018, 3.804, 17.975], [2.513, 8.942, 15.884], [2.081, 1.595, 15.511], [1.68, 3.75, 19.894], [1.379, 9.068, 11.345]]}, "structure_after_r2SCAN": {"cell_angstrom": [10.5, 10.5, 29.0], "elements": "O Si Si Si O O O Si O O O Si Si O Si O Si Si Si O Si O O Si O O O Si Si O O O O O Si O O Si O O Si O O O O Si O O Si O O O O Si O Si O O O Si Si O O Si O O O O O O O O O O O O O O O Hf O O O Hf O O O Hf O O Hf O Hf O O O O Hf O O O Hf O O Hf O O Hf Hf Hf O O O Hf O Hf O O O O O Hf Hf Hf Hf O O O Hf Hf O O Hf O O O Hf Hf Hf O Hf O O O Dy O Po Po O O O Dy O O O O O Dy O Po Dy O O O O Po", "tags": "0011110000011011100100011010011000111010011111001101010011111000110111101221211111121212122121112112222112212112212122121212211112221222112122211111111111111111111111", "positions_angstrom": [[3.377, 3.662, 5.739], [4.443, 4.417, 6.723], [7.445, 6.923, 8.635], [5.112, 0.69, 12.262], [10.196, 8.358, 12.019], [5.427, 4.247, 12.68], [4.053, 10.207, 8.188], [3.452, 9.07, 7.185], [10.32, 10.194, 5.552], [0.429, 7.787, 6.836], [9.6, 4.135, 7.05], [4.164, 7.16, 10.899], [4.907, 9.975, 9.559], [0.727, 4.237, 5.095], [8.145, 1.562, 12.456], [4.461, 0.456, 10.77], [1.244, 4.116, 13.073], [1.226, 7.245, 8.184], [0.24, 4.218, 8.169], [6.664, 1.069, 11.992], [5.361, 7.169, 6.667], [0.87, 9.965, 8.007], [9.397, 2.346, 5.062], [8.756, 9.123, 12.404], [0.643, 1.385, 9.89], [4.699, 8.564, 6.281], [8.913, 2.273, 11.188], [9.644, 3.925, 5.464], [10.428, 0.563, 8.682], [2.857, 7.593, 11.816], [9.101, 0.036, 9.387], [4.219, 6.012, 6.6], [7.773, 5.666, 7.695], [6.551, 6.678, 5.675], [4.08, 3.441, 12.379], [5.937, 4.646, 10.21], [10.289, 3.863, 9.693], [0.819, 9.331, 6.507], [9.074, 0.182, 12.684], [2.749, 7.837, 8.022], [1.814, 3.294, 5.942], [8.234, 8.349, 8.423], [3.714, 3.422, 10.787], [8.177, 8.237, 13.589], [8.145, 2.409, 13.758], [10.596, 3.413, 15.971], [6.019, 4.172, 6.33], [0.948, 5.666, 8.28], [7.894, 9.498, 9.512], [6.463, 10.175, 9.197], [9.992, 1.498, 7.429], [7.853, 9.014, 11.061], [1.41, 1.772, 5.531], [4.387, 4.48, 9.753], [2.364, 9.515, 6.056], [7.235, 5.285, 6.185], [5.4, 6.682, 11.829], [2.868, 4.139, 13.172], [0.678, 7.683, 9.674], [10.419, 2.597, 10.739], [6.304, 5.264, 11.726], [4.112, 3.984, 8.248], [5.928, 7.349, 8.195], [10.37, 1.303, 5.848], [7.791, 6.485, 10.09], [1.826, 9.751, 13.136], [1.483, 3.366, 7.54], [7.772, 5.292, 12.318], [4.543, 8.509, 10.116], [0.862, 2.894, 12.006], [3.691, 5.947, 9.942], [8.346, 4.826, 5.069], [5.672, 3.722, 15.914], [4.086, 4.933, 21.738], [11.085, 10.182, 21.735], [9.328, 1.07, 19.877], [7.585, 7.46, 21.548], [5.75, 8.358, 15.574], [9.463, 7.534, 16.35], [4.006, 7.446, 19.465], [5.856, 6.761, 19.949], [2.476, 0.955, 19.916], [4.321, 9.056, 18.398], [11.086, 3.459, 23.124], [2.221, 8.752, 19.816], [9.334, 2.165, 23.495], [9.496, 3.51, 19.31], [2.335, 0.795, 22.018], [0.823, 0.742, 18.057], [5.834, 7.417, 23.504], [4.086, 3.457, 23.121], [1.038, 3.455, 17.293], [5.837, 0.794, 22.018], [10.771, 9.84, 15.626], [2.354, 6.209, 19.828], [5.71, 3.612, 19.41], [4.084, 2.206, 21.535], [7.799, 8.402, 15.604], [5.83, 1.04, 19.779], [2.339, 4.605, 23.555], [4.085, 10.179, 21.732], [9.335, 6.051, 22.035], [2.335, 2.165, 23.489], [7.689, 1.094, 17.817], [2.322, 5.035, 18.023], [9.336, 9.862, 23.552], [11.086, 4.935, 21.742], [7.684, 7.533, 19.372], [11.084, 8.714, 23.131], [2.478, 10.07, 18.336], [4.19, 6.064, 17.984], [5.835, 2.164, 23.49], [11.078, 2.21, 21.537], [9.115, 5.022, 18.04], [5.836, 4.604, 23.554], [11.06, 7.526, 19.445], [11.076, 7.462, 21.549], [9.333, 7.418, 23.51], [1.205, 8.464, 17.614], [7.584, 2.208, 21.536], [7.379, 6.099, 17.894], [9.335, 0.798, 22.021], [7.621, 2.295, 19.39], [5.838, 6.046, 22.032], [7.587, 3.457, 23.123], [9.462, 8.711, 19.331], [8.062, -0.258, 15.704], [9.414, 4.48, 16.108], [4.126, 2.267, 16.019], [4.085, 8.713, 23.127], [7.587, 4.933, 21.74], [2.337, 9.86, 23.549], [0.623, 2.261, 19.374], [5.834, 9.86, 23.55], [2.333, 7.418, 23.502], [9.337, 4.606, 23.556], [5.756, 4.69, 17.696], [4.036, 2.386, 19.42], [7.586, 8.712, 23.13], [3.885, 1.103, 17.733], [2.336, 6.048, 22.032], [7.586, 10.18, 21.735], [4.083, 7.458, 21.547], [9.19, 6.236, 19.876], [9.446, 6.212, 11.418], [7.368, 8.765, 17.802], [0.768, 0.804, 14.424], [0.97, 7.667, 15.744], [3.846, 3.589, 17.592], [0.574, 5.451, 12.584], [9.956, 1.908, 15.897], [7.548, 2.272, 15.814], [10.956, 5.922, 18.177], [5.626, 1.084, 15.756], [0.818, 3.587, 14.529], [2.106, 6.017, 16.186], [4.98, 9.883, 13.191], [9.422, 10.21, 17.675], [4.282, 1.922, 12.929], [4.183, 8.406, 14.357], [5.871, -0.163, 17.566], [7.562, 3.594, 17.739], [3.003, 9.106, 15.763], [2.488, 1.457, 15.22], [2.273, 3.501, 19.566], [1.531, 9.051, 11.264]]}, "notes_on_the_results": {"known_limit": "Where our DFT code holds a lanthanide's 4f shell in the core, it uses pslibrary's PAW files with an added f projector. That projector was set by agreement with VASP, so a repeat in VASP isn't wholly independent. "}, "run_times": ["melt and quench of 2 cells with the learned potential PET-MAD, 64 runs (166 atoms): 2,064 to 7,037 s each on 4 vCPUs (AMD EPYC, Intel Xeon).", "r²SCAN relaxation in our DFT code, 128 runs (166 atoms): 518 to 2,985 s each on 16 vCPUs (AMD EPYC, Intel Xeon).", "HSE06 single point in our DFT code, 4 runs (166 atoms): 875 to 1,582 s each on 16 vCPUs (AMD EPYC, Intel Xeon)."]}